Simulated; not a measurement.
{"formula": "Cs2Cu2AuI6", "space_group": "C2/m", "property": "magnetic ground state among collinear orders", "method": {"name": "r²SCAN+rVV10", "program": "dft", "known_error": "On insulators without a U in our tests, it told rightly whether a magnet has a net moment or is an antiferromagnet in 124 of 135, missed measured ordered moments by 0.4 μB on average, and gave an order to 9 of 22 that really have none. Its competing phases and elements may have used any of our builds. Put on one zero, their energies agreed within 0.13 meV per atom in nine of ten, but about one magnetic run in fifty ended in another state."}, "notes": ["The moments are spins alone, and a site's is that within a sphere whose radius is about 0.4 of its atom's shortest bond.", "A label such as I2 counts that element's sites, in the structure's order.", "The values with spin–orbit coupling rest on a further run, with no atom moved and the spins started along c. All the others leave it out.", "r²SCAN binds monovalent Cu in halides too weakly against divalent Cu and the metal, by 0.3 to 0.5 eV for each Cu atom in our tests against measurement. So it makes the real CuCl, CuBr and CuI unstable, and halides with less Cu too stable."], "caution": "Some of these results are doubtful; see the notes after them.", "values": {"magnetic_order": "antiferromagnetic", "kind_of_order_is_decided_in_this_method": true, "net_moment_μB_per_formula_unit": 0.0, "site_moments_μB": {"Au": [0.14, -0.14], "I2": [0.04, -0.04]}, "with_spin_orbit": {"sizes_of_spin_moments_μB": {"Au": 0.16}}, "without_it_on_the_same_k_points": {"sizes_of_spin_moments_μB": {"Au": 0.16}}, "list_of_orders": [{"order": "the ground state's order (spins opposed in all of the Au–Au pairs at 6.85 Å)", "energy_meV_per_magnetic_atom": -16.2}, {"order": "no moments", "energy_meV_per_magnetic_atom": 0}]}, "structure": {"cell": {"a": 15.382, "b": 7.865, "c": 6.825, "beta": 96.3}, "sites": [["Cs", "4i", 0.1924, 0, 0.7238], ["Cu", "4i", 0.4773, 0, 0.2918], ["Au", "2a", 0, 0, 0], ["I", "4i", 0.3139, 0, 0.2478], ["I", "8j", 0.0739, 0.2442, 0.259]], "relaxed_in": "r²SCAN+rVV10", "starting_structure": "a calculated one from the Alexandria database"}, "ground_state": {"method": "r²SCAN+rVV10", "program": "dft", "energy_above_hull_meV_per_atom": 64}, "notes_on_the_results": {"notes": ["By their coarse meshes of k-points, the list's energies can be several meV off.", "The crystal's relaxation moved far from the starting structure.", "Spins are opposed in all of the Au–Au pairs at 6.83 Å and in all at 7.87 Å. The spins form alternating (1 1 −1) layers, 5.0 Å apart.", "This is the lowest state found from eight collinear starts. The list's distances and energies, per Au, are from rougher runs with fewer k-points, on the structure relaxed from parallel spins. With the two compared states relaxed and with the full k-points, this state lies 7.7 meV per Au below the state without moments.", "The ground state's band edges weren't searched for again with spin–orbit coupling, so its gap with that may be too wide.", "In r²SCAN+rVV10, a gap as narrow as this crystal's is often half the real one, or less."]}}